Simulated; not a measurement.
{"formula": "Na5AmO6", "space_group": "C2/m", "property": "lattice thermal conductivity", "of": {"temperature_K": 300}, "method": {"name": "the phonons' Boltzmann equation with three-phonon, four-phonon and isotope scattering, and wave-like tunnelling between branches, on forces from r²SCAN", "program": "The DFT code, phono3py 4.13 and FourPhonon 1.3, with our own scripts for the force constants", "known_error": "In our test of r²SCAN near 300 K on 7 crystals with such strongly damped phonons, it was typically a factor of 1.4 from the measured value, and mostly too low."}, "notes": ["The crystal is taken as perfectly ordered, and any mixing of its elements on one kind of site, as in a solid solution, would usually lower the conductivity, and greatly if their masses differ widely.", "The conductivity is a mean over directions, for the perfect lattice as it is at 0 K, whether or not that survives to this temperature.", "The force constants were fitted to the forces in 118 randomly displaced supercells, with Born charges found by perturbation theory with r²SCAN.", "The strongest bonds set the cubic forces' share, which says little of a loosely held atom.", "The carriers' medians are weighted by the heat that each mode carries, and that of the free path needn't be the product of the other two. These medians follow whichever modes still carry the heat, so more scattering can raise them.", "Branches are counted from the lowest at each wavevector.", "The phonons' mesh has 810 wavevectors, and a listed mode's share of the heat is that of all its equivalent wavevectors together. The modes nearest Γ also stand for the longer waves that the mesh misses, so their shares, and those of the lowest frequencies, depend on the mesh. The four-phonon rates are sampled at random, so the lifetime and share of a mode that is scattered mostly that way can be far off.", "Tunnelling between branches is in the conductivity, and is left out of the shares of the heat and of the medians.", "An element's sites are numbered in the order in which the structure lists them.", "Am is taken as one isotope, and the defects that radioactive decay leaves in a real crystal, which lower its conductivity, are left out.", "Wavevectors q are in the reciprocal axes of the conventional cell.", "The vibrations are calculated without spin–orbit coupling, which can shift them with such heavy atoms.", "We haven't tested the vibrations of any compound of Np, Pu, Am or Cm against measurement.", "The remaining notes are on the crystal's structure and ground state.", "Nearly all the compounds of Am from which the hull is built are copies of like elements' compounds, so a missing competing phase is likelier than usual.", "In our tests against measurement, r²SCAN bound trivalent americium too weakly, by about 0.8 eV for each Am atom, and tetravalent by 0.4. So it can make americium divalent where it really isn't.", "The gap in r²SCAN is typically 20 to 30% too narrow, by our tests."], "caution": "Some of these results are doubtful; see the notes after them.", "values": {"conductivity_W_per_m_K": 2.6, "conductivity_by_axis_W_per_m_K": {"a": 2.5, "b": 2.5, "c": 2.8}, "principal_conductivities_W_per_m_K": [2.5, 2.5, 2.9], "isotopically_pure_conductivity_W_per_m_K": 2.6, "conductivity_in_100_nm_grains_W_per_m_K": 2.1, "conductivity_by_axis_within_one_100_nm_grain_W_per_m_K": {"a": 2.0, "b": 2.0, "c": 2.1}, "frequency_below_which_heat_is_carried_in_100_nm_grains_cm-1": {"50%": 86, "90%": 526}, "percent_of_heat_by_the_lowest_three_branches_in_100_nm_grains": 54, "lattice_thermal_diffusivity_mm2_per_s": 0.97, "isochoric_heat_capacity_MJ_per_m3_K": 2.72, "heat_carriers": {"median_free_path_nm": 10, "median_speed_km_per_s": 2.8, "median_lifetime_ps": 4.4, "percent_of_heat_capacity_that_carries_half_the_heat": 1.1}, "frequency_below_which_heat_is_carried_cm-1": {"50%": 69, "90%": 478}, "percent_of_heat_by_frequency_cm-1": {"0 to 100": 67, "100 to 200": 8, "200 to 300": 6, "300 to 400": 2, "400 to 500": 8, "500 to 600": 8, "over 600": 1}, "percent_of_heat_by_branch": {"1": 10, "2": 34, "3": 20, "4": 5, "5": 1, "6": 1, "7 to 36": 29}, "modes_that_carry_the_most_heat": [{"branch": 2, "at": "q = (0, 1/5, 1/9)", "equivalent_wavevectors": 4, "frequency_cm-1": 31, "speed_km_per_s": 3.1, "lifetime_ps": 55, "percent_of_heat": 5.0}, {"branch": 3, "at": "q = (0, 0, 1/9)", "equivalent_wavevectors": 2, "frequency_cm-1": 35, "speed_km_per_s": 4.9, "lifetime_ps": 33, "percent_of_heat": 4.2}, {"branch": 2, "at": "q = (1/9, 0, −1/9)", "equivalent_wavevectors": 2, "frequency_cm-1": 23, "speed_km_per_s": 3.0, "lifetime_ps": 68, "percent_of_heat": 3.3}, {"branch": 2, "at": "q = (0, 1/5, 0)", "equivalent_wavevectors": 2, "frequency_cm-1": 20, "speed_km_per_s": 2.9, "lifetime_ps": 63, "percent_of_heat": 2.9}, {"branch": 2, "at": "q = (1/9, 1/5, 0)", "equivalent_wavevectors": 4, "frequency_cm-1": 29, "speed_km_per_s": 3.1, "lifetime_ps": 27, "percent_of_heat": 2.3}, {"branch": 1, "at": "q = (1/9, 0, −1/9)", "equivalent_wavevectors": 2, "frequency_cm-1": 23, "speed_km_per_s": 2.9, "lifetime_ps": 43, "percent_of_heat": 2.0}, {"branch": 2, "at": "q = (2/9, 1/5, −1/9)", "equivalent_wavevectors": 4, "frequency_cm-1": 43, "speed_km_per_s": 3.0, "lifetime_ps": 26, "percent_of_heat": 1.7}, {"branch": 3, "at": "q = (0, 1/5, 0)", "equivalent_wavevectors": 2, "frequency_cm-1": 33, "speed_km_per_s": 4.8, "lifetime_ps": 12, "percent_of_heat": 1.5}], "heat_capacity_weighted_anharmonic_linewidth_percent_of_frequency": 5.0, "that_linewidth_without_four_phonon_scattering_percent": 2.4, "cubic_forces_at_classical_thermal_displacements_percent_of_harmonic": 17, "four_phonon_percent_of_heat_carrying_phonons_scattering": 21, "tunnelling_percent_of_conductivity": 12}, "structure": {"cell": {"a": 5.751, "b": 9.891, "c": 5.678, "beta": 110.51}, "sites": [["Na", "2a", 0, 0, 0], ["Na", "4g", 0, 0.326, 0], ["Na", "4h", 0, 0.1671, 0.5], ["Am", "2d", 0, 0.5, 0.5], ["O", "4i", 0.2913, 0, 0.709], ["O", "8j", 0.2171, 0.3563, 0.7228]], "relaxed_in": "r²SCAN", "starting_structure": "a guess, made by putting other elements into another crystal's structure, with its cell estimated from like compounds, by learned potentials and a fit to DFT's volumes"}, "ground_state": {"method": "r²SCAN", "program": "dft", "energy_above_hull_meV_per_atom": 3, "magnetic_order": "none"}, "notes_on_the_results": {"notes": ["The direction of the lowest principal value lies along b.", "The conductivity would be 55% higher without four-phonon scattering, and 1% lower in the relaxation-time approximation. The rise without four-phonon scattering is more than those collisions' share suggests, partly since it rests on modes with little other scattering, which are sampled coarsely.", "Our own correction for the longest sound waves, which phono3py's mesh samples poorly, gives 11% of the conductivity.", "The grains' walls are taken to scatter every phonon. The conductivity in grains includes 0.32 W/(m K) of tunnelling, which was calculated again with the walls' scattering added to the modes' widths. The values by axis within one grain include tunnelling.", "Tunnelling isn't calculated again for the mean values without four-phonon scattering and with one isotope of each element, but is held at 0.32 W/(m K).", "By the fitted force constants, the lowest optical mode at Γ is 58 cm⁻¹, with 90% of its kinetic energy on Na (84% on Na1); and the lowest mode of the waves that double the cell, at q = (0, 0, 1/2), is 54 cm⁻¹, with 97% of its kinetic energy on Na (81% on Na1 and 15% on Na2). A mode can be low because its atoms are heavy, so these shares needn't show which atom is held most loosely.", "At 300 K its phonons are strongly damped. Heat then also shifts their frequencies, which is left out, and can change the value by a third or more.", "A separate calculation of its harmonic spectrum, by frozen waves, found no imaginary mode at its own wavevectors."]}, "run_times": {"this_property": ["Drawing of randomly displaced supercells: 2 s on 4 vCPUs (Intel Xeon).", "r²SCAN single point, 92 runs: from 16 s (36 atoms, 18 k-points) to 1.8 min (60 atoms, 16 k-points) on 16 vCPUs, summing to 65 min.", "r²SCAN single point, 30 runs: from 46 s (36 atoms, 9 k-points) to 2.3 min (48 atoms, 9 k-points) on 4 vCPUs (Intel Xeon), summing to 42 min.", "r²SCAN DFPT permittivity and Born charges with their ground state (12 atoms, 180 k-points, 6×6×6 k-mesh for the field's response in a reduced basis, 800-point k-mesh for the sum of the electric susceptibility): 4.5 min on 16 vCPUs (Intel Xeon).", "phono3py and FourPhonon, phonon Boltzmann transport with three-phonon scattering and randomly sampled four-phonon processes, after a fit of force constants to given forces (12 atoms, 810 three-phonon q-points): 7.6 min on 16 vCPUs (AMD EPYC).", "Together these used 23 vCPU-hours."]}}